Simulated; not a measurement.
{"formula": "YSc5Al3", "space_group": "P6_3/mcm", "property": "magnetic ordering temperature, exchange couplings and magnons", "method": {"name": "r²SCAN linear response, with a classical Monte Carlo", "program": "The DFT code and UppASD 6.0.2"}, "notes": ["The spins are turned slightly, with all the electrons free to relax, and the energy is mapped on E = −Σ J e·e over pairs of unit vectors, so a positive J favours parallel spins.", "The Curie–Weiss temperature is much rougher than an ordering temperature, and can have the wrong sign where couplings compete.", "A coupling's neighbours are the number of such pairs that an atom of its first site has, on average.", "An element's sites are numbered as they come in the structure."], "caution": "Some of these results are doubtful; see the notes after them.", "structure": {"cell": {"a": 8.566, "c": 6.29}, "sites": [["Y", "2b", 0, 0, 0], ["Sc", "4d", "1/3", "2/3", 0], ["Sc", "6g", 0.3393, 0, 0.25], ["Al", "6g", 0.6659, 0, 0.25]], "relaxed_in": "r²SCAN", "starting_structure": "a calculated one from the Alexandria database"}, "values": {"curie_temperature_K": 90, "mean_field_temperature_K": 130, "curie_weiss_temperature_K": 130, "model_keeps_the_order": true, "magnon_bandwidth_meV": 125, "mean_spins_with_what_they_induce_μB": {"Sc1": 1.07}, "chief_couplings": [{"pair": "Sc1–Sc1", "distance_Å": 3.14, "neighbours": 2, "J_meV": 10.6}, {"pair": "Sc1–Sc1", "distance_Å": 4.95, "neighbours": 3, "J_meV": 2.9}, {"pair": "Sc1–Sc1", "distance_Å": 5.86, "neighbours": 6, "J_meV": 0.9}, {"pair": "Sc1–Sc1", "distance_Å": 6.29, "neighbours": 2, "J_meV": -4.4}, {"pair": "Sc1–Sc1", "distance_Å": 8.0, "neighbours": 6, "J_meV": -0.33}, {"pair": "Sc1–Sc1", "distance_Å": 8.57, "neighbours": 6, "J_meV": 0.8}, {"pair": "Sc1–Sc1", "distance_Å": 9.43, "neighbours": 2, "J_meV": 1.2}]}, "ground_state": {"method": "r²SCAN", "program": "dft", "energy_above_hull_meV_per_atom": 21, "magnetic_order": "ferromagnetic", "kind_of_order_is_decided_in_this_method": false}, "notes_on_the_results": {"notes": ["In this calculation it is a metal. The moments on Y (0.33 μB) and Sc2 (0.30 μB) count as induced, and not as spins. Induced moments are by Hirshfeld's partitioning.", "All of one atom's couplings add up to: Sc1 +33.7 meV. The model fades them out between 12 and 24 Å, and each sum is of the faded ones, though the chief couplings are given whole.", "In the model this order is stable against every small turn, so no spiral, canting or other order lies lower. But the DFT code, with all the couplings that its k-mesh gives and none faded out, warned that the order is unstable. So it is doubtful that the order holds, though the model keeps it.", "Moments this small change their size as they turn, which the model leaves out, so the temperatures may be wrong by a factor of two or more. Couplings that oppose this order cancel 31% of those that favour it. The Monte Carlo's figure is sensitive to errors in that share.", "The magnons are from linear spin-wave theory without anisotropy, and the stiffness D of ħω = Dq² is 297 meV Å². That is an exchange stiffness A of 1.3 pJ/m. But the long waves depend too much on distant couplings for that to be given as a value. The higher magnons would be broadened by the electrons' spin flips. The model holds these small moments at a fixed size, so its magnons may be far off.", "The response is on a k-mesh of 288 points, with a smearing of 0.1 eV.", "A metal's distant couplings converge slowly. In our test on 142 metals of up to 16 atoms, by the force theorem, a k-mesh 1.5 times as fine, with the couplings faded out by 36 Å, changed the mean-field temperature by a median 1%. It changed those stiffnesses and magnon speeds that we would give as values by a median 3%, and one in ten by over 14%, and it reversed the order's stability against small turns in 9 of the metals.", "The remaining notes are on the crystal's structure and ground state.", "The magnetic order is undecided, since the lowest states are too close to rank with confidence. DFT often gives a metal weak moments that the real one lacks, so this one's may not be real."]}, "run_times": {"this_property": ["r²SCAN single point (18 atoms, 80 k-points, spin-polarised, light settings): 23 s on 4 vCPUs (AMD EPYC).", "r²SCAN single point with exchange couplings (18 atoms, 288 k-points, spin-polarised): 26 min on 16 vCPUs (Intel Xeon).", "UppASD, classical Heisenberg Monte Carlo temperature scan with the model's ground state and spin waves (4 spins and 1,186 couplings per cell, supercells of some thousands of spins): 5.8 min on 2 vCPUs (AMD EPYC).", "Together these used 7.1 vCPU-hours."]}}